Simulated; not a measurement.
{"compound": "W(C8H10)(CO)3", "formula": "C11H10O3W", "g_per_mol": 374.0, "ligands_with_charges_guessed_from_their_bond_lengths": {"C8H10": "Cc1cccc(C)c1, bound by 6 C in the start", "CO": "[C-]#[O+], bound by 1 C in the start"}, "crystal": "This packing is hypothetical. The start is the measured structure of Cr(C8H10)(CO)3 (at 100 K, Zeller et al., 2004, doi:10.1107/S1600536804005902; COD 2203490), with its Cr replaced by W. A real crystal of the compound, if there is one, may pack or join in another way, which would probably make it less volatile. As it's used here, it's in P2_1/m and is made of molecules, with 2 C11H10O3W in a primitive cell.", "method": "Plane-wave PAW DFT in VASP 6.6.1, at 520 eV, without spin–orbit coupling. rev-vdW-DF2 relaxed the crystal, with its cell and in its starting symmetry unless a mode at Γ proved clearly unstable, and the free molecule. r²SCAN-D4, r²SCAN+rVV10 and, in all but the dearest crystals, PBE0-D4 are single points on those structures. The compound is taken to stay this crystal and to evaporate whole: melting, other crystal forms, the loss of a ligand and decomposition weren't calculated, so a value doesn't show that it can be sublimed. Each molecule is in a cube that keeps it over 9 Å from its images, with a dipole correction. The crystal's k-mesh is 3×3×2 for its energies, in a primitive cell of 6.1×7.0×12.8 Å. PBE0's exact exchange is cut off at 7 Å in both phases. No larger or smaller molecule was tried in the vapour. Every method shares rev-vdW-DF2's harmonic vibrations. The crystal has no thermal expansion or disorder, which overstates the entropy of sublimation and the pressure. The gas is ideal, with one conformer and any mirror image. Above its melting point the real pressure is the liquid's, which is lower. The vibrations come from finite differences, of 0.015 Å in the gas and 0.015 Å in the crystal, in a cell of 200 atoms at one k-point, with Phonopy and no dipole–dipole correction. Imaginary modes count as real, and none as under 8 cm⁻¹. By our own approximation, each group that can turn has a weak further spring, so that its entropy tends to a free rotor's and doesn't grow without limit.", "known_errors": ["In a check against measurements, rev-vdW-DF2 met our marks for enthalpies and temperatures, but missed our mark for changes between like compounds. They're mostly halides, carbonyls, cyclopentadienyls and β-diketonates, with no amide or alkoxide. Some vibrations, single points and gases' shapes were redone after its first scores.", "On 69 measured crystals the enthalpy's mean error was 13% in rev-vdW-DF2, 13% in r²SCAN-D4, 19% in r²SCAN+rVV10 and 11% in PBE0-D4, with biases of +8%, +3%, +17% and +3%. Part of that is the measurements', as two of one compound differ by 13% on average, in the 39 that have several. In rev-vdW-DF2 the change between 92 like pairs was off by 14 kJ/mol (81% of its mean size), with the right sign in 40 of the 53 changes of 10 kJ/mol or more.", "On 29, the kelvins at which a measured pressure is reached were off by 8%, 12%, 8% and 12%, in that order of methods, and the pressures by a mean 1.0, 1.6, 1.0 and 1.7 powers of ten. For the 16 metal-organics, hypothetical packings included, log10 of the calculated pressure over the measured one averaged +1.2, +1.9, +0.1 and +2.4, and 9 M(acac)3's entropies of sublimation were 12 to 20% too high, which r²SCAN+rVV10's high enthalpies offset.", "Hypothetical packings were off by 24% in 25 enthalpies and 15% in 6 temperatures, in rev-vdW-DF2. The worst temperature, ZrBr4's, was off by -44%.", "A second DFT program, our DFT code, repeated 44 early crystals' static energies on the same structures. It differed by a mean 1.5% in r²SCAN+rVV10, but was always lower in rev-vdW-DF2: by 4 to 7% for compounds with carbon, and by up to 18% for halides.", "In small crystals, 680 eV (six tested) or finer grids (five) moved the static energies by 0.6% at most. Another 3 Å on the least vacuum and the mesh's least repeat (eleven) moved them by up to 0.3%, or 2% in SbI3. A larger cell for the vibrations moved six crystals' entropies by up to 1.6%, and their lowest optical modes by up to 7%, but in 39 whose first cell had forces of over 0.04 eV/Å it moved the entropy by up to 6%, and in 17 of those a low mode by 10 to 58%. ", "For a random 30 early molecules of over 35 atoms, a longer search of the gas's shapes, from another seed, gained at most 0.6 kJ/mol (0.3% of the static energy). "], "spin": {"net_unpaired_electrons": "0", "about": "No other spin of the crystal's own molecule was calculated."}, "sublimation": [{"change": "W(C8H10)(CO)3, crystal → W(C8H10)(CO)3, gas", "static_energy_kJ_per_mol": {"rev-vdW-DF2": 113.8, "r²SCAN-D4": 108.6, "r²SCAN+rVV10": 121.2, "PBE0-D4": 110.2, "range": "12.6 kJ/mol, 11% of their mean size"}, "enthalpy_at_298_K_kJ_per_mol": {"rev-vdW-DF2": 107.9, "r²SCAN-D4": 102.7, "r²SCAN+rVV10": 115.3, "PBE0-D4": 104.3, "range": "12.6 kJ/mol, 12% of their mean size"}, "entropy_at_298_K_and_1_bar_J_per_mol_K": 208, "zero_point_change_kJ_per_mol": -3.9}], "vapour_pressure_over_the_crystal": {"°C": [25, 100, 150, 200], "log10_Pa": {"r²SCAN-D4": [-2.2, 1.4, 4.4], "r²SCAN+rVV10": [-4.4, -0.3, 1.6, 3.0], "PBE0-D4": [-2.4, 1.2, 2.9, 4.3]}, "K_at_which_it_is_133_Pa_(1_Torr)": {"rev-vdW-DF2": 412, "r²SCAN-D4": 392, "r²SCAN+rVV10": 441, "PBE0-D4": 398, "range": "49 K, 12% of their mean size"}}, "parts_of_the_first_static_energy_kJ_per_mol": {"parting_the_rigid_molecules_in_rev-vdW-DF2": 117.4, "their_relaxing_in_the_gas_in_rev-vdW-DF2": -3.6, "the_D4_term_of_r²SCAN-D4": 53.4, "the_D4_term_of_PBE0-D4": 91.1}, "in_rev-vdW-DF2": {"mean_bonds_Å": {"relaxed_crystal": {"W–C": 2.242}, "gas": {"W–C": 2.229}}, "crystal": {"density_g_per_cm3": 2.305, "short_contacts_between_molecules_Å": {"O···H": 2.32, "C···H": 2.62, "O···C": 3.13, "W···C": 4.19}, "lowest_optical_modes_at_Γ_cm-1": "24 25 31 33 37 43 58 66 72 74 75 87", "space_group": "P2_1/m", "hall_symbol": "-P 2yb", "cell_Å_and_degrees": [6.129, 12.84, 6.951, 90.0, 99.928, 90.0], "fractional_sites": "W 0.0712 0.2500 0.4901; O 0.3696 0.0839 0.3300; O 0.7340 0.2500 0.0954; C 0.2535 0.1464 0.3857; C 0.8665 0.2500 0.2397; C 0.2191 0.0521 0.8373; C 0.7622 0.2500 0.6506; C 0.8718 0.1538 0.6973; C 0.2089 0.2500 0.8344; C 0.0993 0.1531 0.7867; H 0.1957 0.0267 0.9840; H 0.3982 0.0606 0.8406; H 0.1564 0.9902 0.7327; H 0.5894 0.2500 0.5780; H 0.7837 0.0807 0.6599; H 0.3825 0.2500 0.9053"}, "gas": {"W(C8H10)(CO)3": {"search": "The learned potential OrbMol-v2 relaxed 32 shaken starts, with any groups turned, and no other isomer tried. DFT relaxed the shape that it has in the crystal's start, and the potential's lowest. They ended within 0.3 kJ/mol. One ring was then turned halfway to its next atom and it was relaxed again, which gained under 0.3 kJ/mol, if anything.", "ligand_atoms_at_bonding_distance": "W has 9 C", "dipole_D": 7.01, "symmetry_within_0.3_Å": {"symmetry_number": 1}, "lowest_modes_cm-1": "17 75 75 78 82 84 140 140 163 174 251 295", "structure_Å": "W -0.214 0.042 0.027; O -1.530 -2.761 0.569; O -1.420 0.024 -2.876; O -2.854 1.413 1.051; C -1.073 -1.704 0.350; C -1.004 0.018 -1.780; C -1.886 0.885 0.655; C 2.005 -2.162 1.584; C 2.131 1.031 -2.365; C 1.048 1.547 1.285; C 1.288 0.264 1.846; C 1.350 1.819 -0.077; C 2.049 -0.522 -0.356; C 1.754 -0.795 1.013; C 1.816 0.768 -0.921; H 3.040 -2.228 1.957; H 1.867 -2.942 0.823; H 1.326 -2.372 2.422; H 3.182 1.350 -2.468; H 1.988 0.128 -2.974; H 1.493 1.827 -2.772; H 0.641 2.341 1.913; H 1.062 0.072 2.894; H 1.171 2.810 -0.493; H 2.412 -1.328 -0.997"}}}, "run_times": ["r²SCAN single point on a molecule, to choose its spin, in VASP (25 atoms): 120 s on 16 vCPUs (AMD EPYC).", "rev-vdW-DF2 relaxation of a crystal and its cell in VASP (50 atoms): 700 s on 16 vCPUs (Intel Xeon).", "rev-vdW-DF2 force constants of a crystal by finite differences in VASP, 3 runs (200 atoms): 3,664 to 3,884 s each on 16 vCPUs (AMD EPYC).", "phonons and free energies from the force constants, in Phonopy (50 atoms): 4 s on 4 vCPUs (Intel Xeon).", "single points on a crystal, up to r²SCAN+rVV10, in VASP (50 atoms): 286 s on 16 vCPUs (Intel Xeon).", "single points on a crystal, up to PBE0, in VASP (50 atoms): 3,245 s on 16 vCPUs (AMD EPYC).", "rev-vdW-DF2 single point on a molecule in its crystal's shape, in VASP (25 atoms): 101 s on 16 vCPUs (AMD EPYC).", "a search of a molecule's shapes, with the learned potential OrbMol-v2 (25 atoms): 134 s on 8 vCPUs (AMD EPYC).", "rev-vdW-DF2 relaxation of a molecule in VASP, 3 runs (25 atoms): 1,308 to 2,030 s each on 16 vCPUs (AMD EPYC).", "rev-vdW-DF2 force constants of a molecule by finite differences in VASP, 2 runs (25 atoms): 1,715 to 2,140 s each on 16 vCPUs (AMD EPYC, Intel Xeon).", "single points on a molecule, up to r²SCAN+rVV10, in VASP (25 atoms): 294 s on 16 vCPUs (AMD EPYC).", "single points on a molecule, up to PBE0, in VASP (25 atoms): 263 s on 16 vCPUs (AMD EPYC)."]}